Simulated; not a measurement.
{"formula": "Ta3W", "space_group": "Pm-3n", "property": "relaxed structure and formation energy", "method": {"name": "r²SCAN", "program": "dft", "known_error": "On alloys and other crystals with few anions or none in our tests, it missed measured formation enthalpies by 0.05 eV per atom and volumes by 1.5% on average. Its competing phases and elements may have used any of our builds. Put on one zero, their energies agreed within 0.13 meV per atom in nine of ten, but about one magnetic run in fifty ended in another state."}, "notes": ["A learned potential took the relaxation's first steps, and DFT finished it. No distortion of lower symmetry was looked for, except any that an order of spins or orbitals brings, so the crystal may be unstable against one.", "The values with spin–orbit coupling rest on a further run, with no atom moved. All the others leave it out.", "The hull is built from a list of measured and predicted phases of these elements, in the same method. Most of those were relaxed by a learned potential and then loosely by DFT, which in a few left the potential's cell as it was.", "In our tests the cohesive energies of 22 transition metals missed by 0.4 eV per atom on average, and a compound carries its elements' errors in proportion.", "The states at the Fermi level are averaged over about 0.1 eV.", "The formation energy is relative to bcc Ta and bcc W."], "values": {"formation_energy_eV_per_atom": 0.018, "energy_above_hull_meV_per_atom": 82, "cohesive_energy_eV_per_atom": 7.94, "band_gap_eV": 0.0, "states_at_fermi_level_per_eV_per_atom": 1.22, "unenhanced_sommerfeld_coefficient_mJ_per_K2_per_mol_of_atoms": 2.89, "density_g_per_cm3": 16.97, "volume_Å3_per_atom": 17.78, "magnetic_order": "none", "formation_energy_with_spin_orbit_eV_per_atom": 0.017, "band_gap_with_spin_orbit_eV": 0.0, "states_at_fermi_level_with_spin_orbit_per_eV_per_atom": 1.25, "dimensions_of_bonding": 3, "is_polar": false, "nearest_neighbours_Å": {"Ta–Ta": 2.61, "Ta–W": 2.92}, "neighbours": {"Ta": "10 Ta (2 at 2.61 and 8 at 3.20 Å) and 4 W at 2.92 Å", "W": "12 Ta at 2.92 Å [icosahedron]"}, "lowest_mixture_of_other_formulas": [{"formula": "Ta4W", "space_group": "I4/m", "share_of_atoms": 0.625, "formation_energy_eV_per_atom": -0.052, "structure_is_from": "Alexandria"}, {"formula": "Ta2W", "space_group": "I4/mmm", "share_of_atoms": 0.375, "formation_energy_eV_per_atom": -0.079, "structure_is_from": "Alexandria"}], "energy_above_that_mixture_meV_per_atom": 80}, "structure": {"cell": {"a": 5.22}, "sites": [["Ta", "6c", 0.25, 0, 0.5], ["W", "2a", 0, 0, 0]], "relaxed_in": "r²SCAN", "before_relaxation": {"source": "a calculated one from the Alexandria database", "space_group": "Pm-3n", "cell": {"a": 5.238}, "sites": [["Ta", "6c", 0.25, 0, 0.5], ["W", "2a", 0, 0, 0]]}}, "notes_on_the_results": {"notes": ["The crystal lies 82 meV per atom above another structure of this formula, one from Alexandria in space group Immm. That structure has a formation energy of −0.064 eV per atom and 17.4 Å³ per atom, and is listed with 4 atoms in its primitive cell. On its own mesh of k-points, that structure's gap is zero in r²SCAN.", "No lower state came from starting with parallel or opposed spins."]}, "run_times": {"relaxation_and_ground_state": ["The learned potential PET-MAD, first guess at the structure, which DFT may not use (8 atoms): 14 s on 4 vCPUs (AMD EPYC).", "r²SCAN single point, 13 runs: from 5 s (8 atoms, 54 k-points, spin-polarised) to 38 s (16 atoms, 128 k-points, spin-polarised, light settings) on 4 vCPUs (AMD EPYC), summing to 2.8 min.", "r²SCAN single point (16 atoms, 128 k-points, spin-polarised, light settings): 13 s on 16 vCPUs (AMD EPYC).", "r²SCAN relaxation (8 atoms, 256 k-points, 6 steps): 12 s on 4 vCPUs (AMD EPYC).", "r²SCAN single point with band energies, 2 runs (8 atoms, 500 k-points, bands at 78 k-points): 14 to 16 s each on 4 vCPUs (AMD EPYC).", "r²SCAN single point with density of states (8 atoms, 128 k-points, 1,024-point k-mesh for the density of states): 12 s on 4 vCPUs (AMD EPYC).", "r²SCAN+SOC single point with density of states (8 atoms, 128 k-points, 1,024-point k-mesh for the density of states): 10 s on 16 vCPUs (AMD EPYC).", "Together these used 22 vCPU-minutes."]}}